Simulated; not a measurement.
{"formula": "ZnSnAsP", "space_group": "Cc", "property": "large polarons", "method": {"name": "r²SCAN, by Fröhlich's model and Feynman's solution of it, from the band masses, the Born charges and the vibrations at Γ", "program": "dft", "known_error": "In our tests on six simple semiconductors and halides, the electrons' coupling lay within 20% of the value that follows from measurements in five (listed by Devreese, arXiv:cond-mat/0004497) and was half of it in CuCl (whose measured phonon we took from memory), and holes, edges of d or f bands and compounds of Pb, Bi or Po weren't tested."}, "notes": ["Spin–orbit coupling is left out. Where an edge is made of the levels of Sn or As, other than s levels, it can change that carrier's mass severalfold, and the other values change with the mass.", "Masses are in electron masses, at the polar phonons' energy from each band edge, and α is the Fröhlich coupling. The model leaves out short-range forces, which can trap a carrier whatever its α."], "caution": "Some of these results are doubtful; see the notes after them.", "structure": {"cell": {"a": 8.142, "b": 8.142, "c": 7.057, "beta": 125.21}, "sites": [["Zn", "4a", 0, 0.1351, 0], ["Sn", "4a", 0.0123, 0.3784, 0.5003], ["As", "4a", 0.1202, 0.1117, 0.7502], ["P", "4a", 0.1429, 0.3656, 0.2503]], "relaxed_in": "r²SCAN", "starting_structure": "a calculated one from the Open Quantum Materials Database"}, "values": {"electron_frohlich_coupling": 0.065, "electron_polaron_binding_meV": 2.3, "electron_polaron_mass_m_e": 0.065, "hole_frohlich_coupling": 0.162, "hole_polaron_binding_meV": 5.8, "hole_polaron_mass_m_e": 0.3, "mean_longitudinal_polar_phonon_meV": 36}, "ground_state": {"method": "r²SCAN", "program": "dft", "energy_above_hull_meV_per_atom": 2, "magnetic_order": "none"}, "notes_on_the_results": {"notes": ["ε∞ is 11.92 and ε₀ is 14.2, and 1/ε∞ − 1/ε₀, as a mean over directions, is 0.0133. The longitudinal polar modes that screen most lie between 28 and 43 meV.", "Electrons, at Γ: the conductivity mass is 0.064, and α uses ⟨√m⟩² = 0.061. Summed over the polar modes, α is 0.07, and with a mean phonon of 36 meV the length √(ħ/2mω) is 41.7 Å. The polaron is bound by 2.3 meV, and its mass is 0.065.", "Holes, at Γ: the conductivity mass is 0.29, and α uses ⟨√m⟩² = 0.37. Summed over the polar modes, α is 0.16, and with a mean phonon of 36 meV the length √(ħ/2mω) is 16.9 Å. The polaron is bound by 5.8 meV, and its mass is 0.30. With the band's anisotropy, the coupling adds to the polaron's mass, to first order, as α = 0.25 would in a round band. By direction and band, the masses run from about 0.060 to 2.0 or more, so one mass stands for them only roughly.", "Each band within 0.12 eV of an edge is calculated out to 0.4 Å⁻¹ from it, and interpolated smoothly between the calculated directions. The conductivity mass is from the carriers' mean squared speed in those bands, by Boltzmann's weights. Their kT is set to two fifths of the phonons' energy, so that a parabolic band's current would be carried at that energy.", "For the coupling and the range of masses, a band is taken as a parabola in each direction, which understates α and the polaron's mass where it flattens further out. Where it doesn't reach the phonons' energy, the parabola is fitted where it comes nearest to that, and is rough. In the coupling, a split-off band counts by its Boltzmann factor at 300 K, or is left out if it's over 0.04 eV away and flat in some direction. A polaron's mass is the conductivity mass times the factor that Feynman's whole solution gives for the ellipsoid that best fits its band.", "With so narrow a calculated gap, ε∞ and a light band's mass can be far off, and the polarons' values with them.", "The remaining notes are on the crystal's structure and ground state.", "At its size, the gap in r²SCAN is typically 20 to 40% too narrow, by our tests, and can be under half the real one."]}, "run_times": {"this_property": ["r²SCAN DFPT Γ-point phonons, permittivity and Born charges with their ground state (8 atoms, 200 k-points, further k-points of its own for the field's response): 3.6 min on 16 vCPUs (AMD EPYC).", "r²SCAN single point with band energies, 2 runs (8 atoms, 128 k-points): 28 s (bands at 105 k-points) and 38 s (bands at 169 k-points) on 4 vCPUs.", "Together these used 63 vCPU-minutes."]}}